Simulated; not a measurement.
{"formula": "Rb3SmY2S6", "space_group": "C2/m", "property": "electric field gradients and quadrupole couplings", "method": {"name": "r²SCAN+rVV10", "program": "our DFT code", "known_error": "In our tests on 74 crystals, 83 quadrupole couplings of various elements lay typically 10% from the measured ones, and within 25% four times in five, though small ones can be far off."}, "notes": ["The gradients are for atoms at rest. Vzz is the tensor's principal value of largest size. A coupling is the size of eQVzz/h, for the isotope's tabulated quadrupole moment Q (Stone, IAEA, INDC(NDS)-0833, 2021). A site's number counts its element's sites in the structure's order.", "Any hyperfine field from the 4f moments of Sm is left out.", "The remaining notes are on the crystal's structure and ground state.", "Sm is calculated as trivalent, with its 4f electrons held in the core, so their moment and levels are left out. Its PAW file is pslibrary's, regenerated with an added f projector that was set by agreement with VASP.", "Sm's empty 4f level may really lie below the conduction band, and narrow the gap.", "The gap in r²SCAN+rVV10 is usually too narrow, unless a real 4f level lies inside it."], "values": {"sites": {"Rb1": {"Vzz_1e21_V_per_m2": -6.61, "asymmetry": 0.01, "Vzz_axis": "at 42° to its shortest bond (to S)", "isotope": "87Rb", "quadrupole_coupling_size_MHz": 21.3, "highest_NQR_line_MHz": 10.7}, "Rb2": {"Vzz_1e21_V_per_m2": -6.58, "asymmetry": 0.0, "Vzz_axis": "at 44° to its shortest bond (to S)", "isotope": "87Rb", "quadrupole_coupling_size_MHz": 21.2, "highest_NQR_line_MHz": 10.6}, "Sm": {"Vzz_1e21_V_per_m2": null}, "Y": {"Vzz_1e21_V_per_m2": 2.0, "asymmetry": 0.01}, "S1": {"Vzz_1e21_V_per_m2": -0.41, "asymmetry": 0.39, "isotope": "33S", "quadrupole_coupling_size_MHz": 0.688, "highest_NQR_line_MHz": 0.353}, "S2": {"Vzz_1e21_V_per_m2": -0.41, "asymmetry": 0.35, "isotope": "33S", "quadrupole_coupling_size_MHz": 0.689, "highest_NQR_line_MHz": 0.352}}}, "structure": {"cell": {"a": 7.058, "b": 12.225, "c": 7.969, "beta": 107.18}, "sites": [["Rb", "2a", 0, 0, 0], ["Rb", "4g", 0, 0.3342, 0], ["Sm", "2d", 0, 0.5, 0.5], ["Y", "4h", 0, 0.1667, 0.5], ["S", "4i", 0.2268, 0, 0.6951], ["S", "8j", 0.2342, 0.3309, 0.6953]], "relaxed_in": "r²SCAN+rVV10", "starting_structure": "a calculated one from the Alexandria database"}, "ground_state": {"method": "r²SCAN+rVV10", "program": "our DFT code", "energy_above_hull_meV_per_atom": 1, "magnetic_order_without_4f_moments": "none"}, "notes_on_the_results": {"notes": ["In 10²¹ V/m², Vzz comes out as +5.24 (asymmetry 0.01) at Sm. That isn't given as a value, since the 4f electrons are frozen as a round shell, which leaves out their own gradient."]}, "run_times": {"this_property": ["Our DFT code, r²SCAN+rVV10 single point with electric field gradients (12 atoms, 108 k-points): 10 s on 16 vCPUs (Intel Xeon)."]}}